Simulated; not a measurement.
{"formula": "Hf2RhIrBi2", "space_group": "Pm", "property": "orbital make-up of the electronic states", "method": {"name": "r²SCAN, with Löwdin's projections of the states", "program": "our DFT code", "known_error": "In our tests on 61 crystals, our DFT code and VASP agreed within 0.05 eV on a centre and 1 point on a share nine times in ten, but another choice of orbitals often changes a share by 10 to 60% of itself, and typically moves a centre by 0.1 eV, or by 0.3 for an early metal's d and 0.7 for a metal's p."}, "notes": ["Our DFT code projects the states on free atoms' orbitals, made orthogonal by Löwdin's method, and our own script averages over energy, so counts and shares are approximate.", "A shell's centre is the mean energy of the middle 80% of its filled states, over all its element's atoms, and its marks are the means around their 10% and 90% points. Its count includes its share of the bonds, so a formally empty shell has one too.", "Energies are from the valence-band top, and states are counted down to −12 eV, or −17 for Hf 5d, Bi 6s and Bi 6p. A shell may have gaps between its marks, so its centre is a mean and needn't be a level. Weight in a distant band can pull a mark far out, and the centre too.", "The shares of the highest filled and the lowest empty state are means over any states that are degenerate with them. Those within 0.3 eV can differ, since a flatter band nearby can outweigh that state.", "The remaining notes are on the crystal's structure and ground state.", "The ground state's band edges weren't searched for again with spin–orbit coupling, so its gap with that may be too wide. The ground state's two gaps alone don't show whether spin–orbit coupling has inverted the bands.", "Without spin–orbit coupling, the gap in r²SCAN of a compound of Pb, Bi or Po can be far wider than the real one, as it is in PbTe and Bi₂Te₃."], "caution": "Some of these results are doubtful; see the notes after them.", "values": {"filled_shells": {"Hf 5d": {"electrons_per_atom": 2.9, "centre_eV": -2.4, "lower_mark_eV": -6.3, "upper_mark_eV": -0.6}, "Rh 4d": {"electrons_per_atom": 8.4, "centre_eV": -2.82, "lower_mark_eV": -4.4, "upper_mark_eV": -1.4}, "Ir 5d": {"electrons_per_atom": 8.1, "centre_eV": -2.97, "lower_mark_eV": -4.6, "upper_mark_eV": -1.4}, "Bi 6s": {"electrons_per_atom": 1.6, "centre_eV": -11.74, "lower_mark_eV": -12.3, "upper_mark_eV": -8.0}, "Bi 6p": {"electrons_per_atom": 3.5, "centre_eV": -3.6, "lower_mark_eV": -5.7, "upper_mark_eV": -0.9}}, "shares_within_0.3_eV_of_the_valence_band_top_percent": {"Hf 5d": 76, "Bi 6p": 14, "Rh 4d": 2, "Ir 5d": 2, "the rest": 5}, "shares_within_0.3_eV_of_the_conduction_band_bottom_percent": {"Bi 6s": 37, "Hf 5d": 15, "Bi 6p": 2, "Ir 5d": 2, "Rh 4d": 2, "the rest": 43}, "shares_of_the_highest_filled_state_percent": {"Hf 5d": 86, "Bi 6p": 8, "the rest": 6}, "shares_of_the_lowest_empty_state_percent": {"Bi 6s": 46, "Bi 6p": 1, "Hf 5d": 1, "Ir 5d": 1, "the rest": 51}}, "structure": {"cell": {"a": 7.838, "b": 4.524, "c": 15.002, "beta": 100.01}, "sites": [["Hf", "1a", 0, 0, 0], ["Hf", "1a", 0.2493, 0, 0.7494], ["Hf", "1a", 0.498, 0, 0.4985], ["Hf", "1a", 0.7487, 0, 0.2492], ["Hf", "1b", 0.2466, 0.5, 0.2482], ["Hf", "1b", 0.4956, 0.5, 0.9982], ["Hf", "1b", 0.7458, 0.5, 0.7485], ["Hf", "1b", 0.9968, 0.5, 0.4984], ["Rh", "1a", 0.4352, 0, 0.3105], ["Rh", "1a", 0.6852, 0, 0.0618], ["Rh", "1a", 0.9348, 0, 0.8116], ["Rh", "1b", 0.9346, 0.5, 0.3106], ["Ir", "1a", 0.1852, 0, 0.5613], ["Ir", "1b", 0.1856, 0.5, 0.0617], ["Ir", "1b", 0.4354, 0.5, 0.8114], ["Ir", "1b", 0.6849, 0.5, 0.5614], ["Bi", "1a", 0.1224, 0, 0.3722], ["Bi", "1a", 0.3764, 0, 0.1248], ["Bi", "1a", 0.6266, 0, 0.8756], ["Bi", "1a", 0.8735, 0, 0.6254], ["Bi", "1b", 0.1188, 0.5, 0.8727], ["Bi", "1b", 0.3718, 0.5, 0.6234], ["Bi", "1b", 0.6217, 0.5, 0.3721], ["Bi", "1b", 0.8694, 0.5, 0.1239]], "relaxed_in": "r²SCAN", "starting_structure": "a calculated one from the Open Quantum Materials Database"}, "ground_state": {"method": "r²SCAN", "program": "our DFT code", "energy_above_hull_meV_per_atom": 0, "magnetic_order": "none"}, "notes_on_the_results": {"notes": ["At the conduction-band bottom the band is so light that few k-points lie near it, so the shares within 0.3 eV of it may be off by 10 points.", "The rest of the states lies in shells that aren't named, such as most elements' outer s, or in no orbital, as between the atoms. At the conduction-band bottom it is so large that the named shells are a poor description. Most metals' empty p shells aren't projected on, so their neighbours' counts and shares take in part of that weight.", "These states are calculated without spin–orbit coupling, which would split Bi 6p, Hf 5d and Ir 5d, and could mix or swap the make-up of the band edges."]}, "run_times": {"this_property": ["Our DFT code, r²SCAN single point with density of states (24 atoms, 84 k-points, 336-point k-mesh for the density of states): 4.0 min on 16 vCPUs (AMD EPYC)."]}}